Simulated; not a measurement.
{"formula": "Ba2HgThS5", "space_group": "Cmc2_1", "property": "Bader charges", "method": {"name": "r²SCAN+rVV10, with Bader's analysis of the density", "program": "our DFT code", "known_error": "In our tests on over 100 crystals, our DFT code's and VASP's mean charges of an element differed by 0.01 e in the median, and by about 0.3 e at most, in perchlorates, where our DFT code's match a calculation with all the electrons."}, "notes": ["Sites are numbered by element in the order of the structure's list, and are given only where an element's atoms differ by 0.05 e or more.", "A Bader charge is not an oxidation state: in a salt it's usually smaller, and in an alloy it also counts how the atoms share the space.", "Our own script averages the atoms' charges, and gives any maximum of the density on a bond between two like atoms of a non-metal or metalloid to those atoms.", "The values leave out spin–orbit coupling.", "The remaining notes are on the crystal's structure and ground state.", "The gap in r²SCAN+rVV10 is typically 20 to 30% too narrow, by our tests."], "structure": {"cell": {"a": 4.217, "b": 18.129, "c": 12.847}, "sites": [["Ba", "4a", 0, 0.1109, 0], ["Ba", "4a", 0, 0.1254, 0.3747], ["Hg", "4a", 0, 0.4674, 0.2326], ["Th", "4a", 0, 0.2062, 0.6766], ["S", "4a", 0, 0.0531, 0.6266], ["S", "4a", 0, 0.2894, 0.0333], ["S", "4a", 0, 0.3055, 0.3209], ["S", "4a", 0, 0.3558, 0.6836], ["S", "4a", 0, 0.4969, 0.9155]], "relaxed_in": "r²SCAN+rVV10", "starting_structure": "a calculated one from the Alexandria database"}, "values": {"mean_charges_e": {"Ba": 1.49, "Hg": 0.48, "Th": 2.35, "S": -1.16}, "charges_of_unlike_sites_e": {"S1": -0.88, "S2": -1.29, "S3": -1.27, "S4": -1.31, "S5": -1.05}, "mean_basin_volumes_Å3": {"Ba": 26.3, "Hg": 23.9, "Th": 20.9, "S": 29.6}}, "ground_state": {"method": "r²SCAN+rVV10", "program": "our DFT code", "energy_above_hull_meV_per_atom": 20, "magnetic_order": "none"}, "run_times": {"this_property": ["Our DFT code, r²SCAN+rVV10 single point with Bader charges (18 atoms, 80 k-points): 22 s on 16 vCPUs (Intel Xeon)."]}}